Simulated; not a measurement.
{"formula": "CaPt2Si2", "space_group": "I4/mmm", "property": "relaxed structure and formation energy", "method": {"name": "r²SCAN", "program": "our DFT code", "known_error": "On alloys and other crystals with few anions or none in our tests, it missed measured formation enthalpies by 0.05 eV per atom and volumes by 1.5% on average. Its competing phases and elements may have used any of our builds. Put on one zero, their energies agreed within 0.13 meV per atom in nine of ten, but about one magnetic run in fifty ended in another state."}, "notes": ["A learned potential took the relaxation's first steps, and DFT finished it. No distortion of lower symmetry was looked for, except any that an order of spins or orbitals brings, so the crystal may be unstable against one.", "The values with spin–orbit coupling rest on a further run, with no atom moved. All the others leave it out. In our tests on six compounds, our DFT code and VASP differed by 0.01 eV per atom on average in the coupling's effect on the formation energy.", "The hull is built from a list of measured and predicted phases of these elements, in the same method. Most of those were relaxed by a learned potential and then loosely by DFT, which in a few left the potential's cell as it was.", "In our tests the cohesive energies of 22 transition metals missed by 0.4 eV per atom on average, and a compound carries its elements' errors in proportion.", "The states at the Fermi level are averaged over about 0.1 eV.", "The formation energy is relative to fcc Ca, fcc Pt and diamond Si."], "structure": {"cell": {"a": 4.217, "c": 10.104}, "sites": [["Ca", "2a", 0, 0, 0], ["Pt", "4e", 0, 0, 0.3649], ["Si", "4d", 0, 0.5, 0.25]], "relaxed_in": "r²SCAN", "before_relaxation": {"source": "a calculated one from the Open Quantum Materials Database", "space_group": "I4/mmm", "cell": {"a": 4.243, "c": 10.188}, "sites": [["Ca", "2a", 0, 0, 0], ["Pt", "4e", 0, 0, 0.3649], ["Si", "4d", 0, 0.5, 0.25]]}}, "values": {"formation_energy_eV_per_atom": -0.931, "energy_above_hull_meV_per_atom": 82, "cohesive_energy_eV_per_atom": 5.49, "band_gap_eV": 0.0, "states_at_fermi_level_per_eV_per_atom": 0.38, "unenhanced_sommerfeld_coefficient_mJ_per_K2_per_mol_of_atoms": 0.89, "density_g_per_cm3": 8.99, "volume_Å3_per_atom": 17.97, "magnetic_order": "none", "formation_energy_with_spin_orbit_eV_per_atom": -0.921, "band_gap_with_spin_orbit_eV": 0.0, "states_at_fermi_level_with_spin_orbit_per_eV_per_atom": 0.38, "dimensions_of_bonding": 3, "is_polar": false, "nearest_neighbours_Å": {"Pt–Si": 2.41, "Ca–Pt": 3.28}, "neighbours": {"Ca": "8 Pt at 3.28 Å and 8 Si at 3.29 Å", "Pt": "4 Si at 2.41 Å, 1 Pt at 2.73 Å and 4 Ca at 3.28 Å", "Si": "4 Pt at 2.41 Å, 4 Si at 2.98 Å and 4 Ca at 3.29 Å"}, "lowest_mixture_of_other_formulas": [{"formula": "CaPt3Si2", "space_group": "C2/m", "share_of_atoms": 0.436, "formation_energy_eV_per_atom": -0.988, "structure_is_by_analogy": true}, {"formula": "Ca2Pt3Si5", "space_group": "Ibam", "share_of_atoms": 0.364, "formation_energy_eV_per_atom": -0.881, "structure_is_from": "the Materials Project"}, {"formula": "Ca3Pt4Si4", "space_group": "Immm", "share_of_atoms": 0.2, "formation_energy_eV_per_atom": -1.027, "structure_is_from": "Alexandria"}], "energy_above_that_mixture_meV_per_atom": 26}, "notes_on_the_results": {"notes": ["The crystal lies 82 meV per atom above another structure of this formula, one built by analogy with a form of CaPt₂Ge₂, in space group P4/nmm. That structure has a formation energy of −1.013 eV per atom and 17.4 Å³ per atom, and is listed with 10 atoms in its primitive cell. On its own mesh of k-points, that structure's gap is zero in r²SCAN.", "No lower state came from starting with parallel spins."]}, "run_times": {"relaxation_and_ground_state": ["The learned potential PET-MAD, first guess at the structure, which DFT may not use (5 atoms): 13 s on 4 vCPUs (AMD EPYC).", "Our DFT code, r²SCAN single point, 5 runs (5 atoms): from 6 s (400 k-points, light settings) to 9 s (400 k-points, spin-polarised, light settings) on 4 vCPUs (Intel Xeon), summing to 38 s.", "Our DFT code, r²SCAN relaxation, 2 runs (5 atoms, 5 steps): 10 s (400 k-points) and 16 s (972 k-points) on 4 vCPUs (Intel Xeon).", "Our DFT code, r²SCAN single point with band energies (5 atoms, 512 k-points, bands at 210 k-points): 13 s on 4 vCPUs (Intel Xeon).", "Our DFT code, r²SCAN single point with density of states (5 atoms, 243 k-points, 1,944-point k-mesh for the density of states): 11 s on 4 vCPUs (Intel Xeon).", "Our DFT code, r²SCAN+SOC single point with density of states (5 atoms, 243 k-points, 1,944-point k-mesh for the density of states): 15 s on 16 vCPUs (Intel Xeon).", "Together these used 11 vCPU-minutes."]}}